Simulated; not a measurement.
{"formula": "BaPb2As2", "space_group": "R-3m", "property": "plasma frequency and Fermi velocity", "method": {"name": "r²SCAN+rVV10", "program": "The DFT code and BoltzTraP2 26.3.1", "known_error": "In our tests on 28 metals, its plasma frequencies missed the measured ones by 13% in the median and were mostly too high, most of all in the magnets Fe and FeSn, at 1.7 and 2.6 times the measured."}, "notes": ["The remaining notes are on the crystal's structure and ground state.", "The ground state's two gaps alone don't show whether spin–orbit coupling has inverted the bands."], "caution": "Some of these results are doubtful; see the notes after them.", "values": {"plasma_frequency_eV": null, "rms_fermi_velocity_1e5_m_per_s": null, "resistivity_times_mean_free_path_1e-16_ohm_m2": null}, "structure": {"cell": {"a": 4.374, "c": 28.648}, "sites": [["Ba", "3a", 0, 0, 0], ["Pb", "6c", 0, 0, 0.2124], ["As", "6c", 0, 0, 0.4057]], "relaxed_in": "r²SCAN+rVV10", "starting_structure": "a calculated one, made by putting other elements into a structure from the Materials Project or the Crystallography Open Database and relaxing it with the learned potential PET-OMat"}, "ground_state": {"method": "r²SCAN+rVV10", "program": "dft", "energy_above_hull_meV_per_atom": 0, "magnetic_order": "none"}, "notes_on_the_results": {"notes": ["BoltzTraP2 interpolated the bands from 3000 irreducible k-points. The sums over the Fermi surface are at 300 K, without spin–orbit coupling. The plasma frequency is Drude's, unscreened. All electrons are taken to have one mean free path λ, which isn't calculated. Correlations that make electrons heavier are left out. The figures below failed a check, so they are only a guide, and aren't given as values.", "The plasma frequency is 0.13 eV in the ab plane and 0.09 along c, with a root mean square of 0.12. The root-mean-square velocity is 2.90 × 10⁵ m/s. On their own k-mesh, these sums have 0.002 states per eV and atom at the Fermi level.", "The resistivity times λ is 10000 × 10⁻¹⁶ Ω m² in the ab plane and 14000 along c, with a harmonic mean of 11000. A product of over 999 isn't given as a value, since it is only rough, and the k-mesh's noise can make it far too low.", "With under 0.02 states per eV and atom at the Fermi level the sums are unsure, since the k-meshes may miss or misjudge such small pockets of carriers. The valence and conduction bands overlap by next to nothing, if at all, so the number of carriers depends strongly on the temperature.", "A plasma frequency under 0.2 eV may be mostly the k-mesh's noise.", "The remaining notes are on the crystal's structure and ground state.", "The ground state's bands, in r²SCAN+rVV10, touch or overlap only slightly, and that functional can close a real gap."]}, "run_times": {"this_property": ["r²SCAN+rVV10 single point with band energies (5 atoms, 392 k-points, bands at 66 k-points): 14 s on 4 vCPUs (Intel Xeon).", "r²SCAN+rVV10 single point with band energies, 8 runs (5 atoms, 392 k-points): from 7 s (bands at 320 k-points) to 57 s (bands at 3,000 k-points) on 16 vCPUs, summing to 2.5 min.", "BoltzTraP2, band interpolation and Boltzmann transport, 5 runs (5 atoms, 2 bands): from 3 s (66 irreducible k-points) to 55 s (3,000 irreducible k-points) on 4 vCPUs (AMD EPYC), summing to 70 s.", "Together these used 46 vCPU-minutes."]}}